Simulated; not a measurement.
{"material": "amorphous SiO₂/largely crystalline HfO₂ with an oxide layer of 50% In and 50% Th", "family": "dipole layers between amorphous silica and largely crystalline hafnia", "design": {"dopant": "Th", "codopant": "In", "share": 50}, "added_cations_1e14_per_cm2": {"In": 3.63, "Th": 3.63}, "method": "Learned potentials made this structure. NEP89 quenched the two films, and PET-MAD relaxed them, and then, with every mass set to 25 u, melted the middle of the stack at 5000 K, held it at 3200 K for 4.5 ps, cooled it to 1400 K in 9 ps and then to 100 K, and relaxed it. r²SCAN at 500 eV (PAW, Γ point, dipole correction) then relaxed it for up to 12 steps, towards 0.12 eV/Å. Atoms tagged 0 stayed where the potentials put them, and those tagged 2 moved as one body. The undoped stacks' and crystalline oxides' values were calculated beforehand in the DFT code, with the same PAW files. A threshold shift is the vacuum step of a blank, which is the same stack with a layer of HfO₂, less this stack's.", "check_against_measurements": "This method missed its check: for six elements, differences between mean shifts were 0.32 V off, where 0.25 was allowed and predicting no change gives 0.44. That supports a large change's direction, and not its size. The other quantities are unchecked. No measured shift was compared for In. No measured shift was compared for Th.", "limits": "There is no silicon channel, gate metal or fixed charge, and the layer was put at the interface by hand. The potentials have no explicit long-range electrostatics. PET-MAD's energies favour large dipoles more than r²SCAN's do, so it probably exaggerates differences between layers. The slab's free faces can set its gap. The melt's height is fixed by an assumed volume for each oxide, which the added thickness mostly repeats.", "note": "This is one small glass. Its step scatters from glass to glass by 0.6 to 1.2 V, depending on the layer, so only the mean of many is a prediction. A state's shares are as the DFT code divides it among the atoms, and another division would give other shares.", "zero_of_the_shifts": "The blank only adds HfO₂ to HfO₂, which should shift nothing, yet its vacuum step lies 0.26 ± 0.05 V from that of the stack with no layer, for an unknown cause. So the zero of these shifts is unsure by about that much, and those from the blank were mostly more negative than the measured ones. This layer's mean shift is negative from the blank and positive from the stack with no layer, so the calculation doesn't show which way it moves a threshold.", "threshold_shift_of_all_cells_V": {"mean": -0.2, "standard_error": 0.065, "cells": 126, "mean_from_the_stack_with_no_layer": 0.063}, "r2SCAN": {"vacuum_step_hafnia_less_silica_eV": -1.805, "slab_gap_eV": 3.515, "highest_filled_state_shares": {"O": 0.93, "Si": 0.01, "Hf": 0.01, "Th": 0.04, "In": 0.01}, "lowest_empty_state_shares": {"O": 0.56, "Si": 0.03, "Hf": 0.05, "Th": 0.04, "In": 0.31}, "threshold_shift_V": -0.09, "largest_force_left_eV_per_angstrom": 0.102, "dopants": {"In": {"effective_coordination_number": 4.71, "oxygen_bond_angstrom": 2.149, "share_of_its_oxygens_on_Si": 0.38, "share_of_its_oxygens_on_Hf": 0.56}, "Th": {"effective_coordination_number": 5.64, "oxygen_bond_angstrom": 2.324, "share_of_its_oxygens_on_Si": 0.33, "share_of_its_oxygens_on_Hf": 0.57}}, "Si_O_Si_bridges": 41, "oxygens_on_one_Si": 14, "O_O_bonds": 0}, "structure_from_the_learned_potentials": {"cell_angstrom": [10.5, 10.5, 29.0], "elements": "O O O O Si Si O Si Si Si Si O O Si O O O O Si O O O Si O O O Si Si O Si Si Si Si O O O O Si O O O Si O Si O O O O Si O O O O O O Si Si O Si O O O O O Si O O O O Si O O Hf O O O O O O O O O O O O O O Hf O Hf O Hf O O Hf O O O O O Hf Hf O Hf O O O O O Hf O Hf Hf Hf O Hf O Hf O Hf O O O O O O Hf Hf Hf O Hf O O O Hf Hf Hf O O O O Hf Hf O Th O Th O Th O O O O O O In O Th In O O O In In O O", "tags": "1110011010111111010010010010010001010111011110111000001101001110101001011121111211222112221122121211212122222221122212121212111222121121211211121111111111111111111111", "positions_angstrom": [[1.268, 3.118, 10.202], [0.856, 9.417, 16.74], [3.19, 7.336, 18.14], [1.158, 9.436, 7.112], [10.282, 9.322, 7.918], [7.297, 7.611, 11.586], [4.328, 9.979, 10.461], [3.871, 9.848, 6.426], [10.095, 5.597, 13.539], [7.702, 5.45, 6.378], [3.625, 0.282, 9.284], [4.014, 6.79, 10.604], [1.597, 5.622, 10.905], [1.287, 8.163, 13.068], [4.75, 9.62, 13.07], [7.211, 7.214, 13.141], [6.388, 6.367, 6.178], [0.846, 1.354, 12.061], [8.786, 3.986, 8.771], [4.925, 8.612, 6.256], [10.209, 4.734, 9.051], [4.45, 1.598, 8.748], [5.206, 7.167, 6.939], [6.551, 8.985, 11.237], [5.641, 7.363, 8.504], [8.546, 9.056, 5.338], [2.995, 6.072, 11.624], [4.771, 2.083, 7.234], [7.656, 3.997, 5.643], [1.186, 4.624, 9.677], [1.164, 9.407, 5.5], [3.706, 4.853, 7.834], [9.131, 0.048, 5.741], [4.866, 4.934, 9.03], [3.899, 6.18, 6.899], [8.179, 3.631, 10.235], [9.299, 10.493, 7.371], [8.37, 3.839, 11.847], [9.966, 0.814, 14.202], [7.138, 7.313, 16.228], [9.624, 7.906, 7.458], [9.842, 9.126, 11.005], [0.859, 7.0, 18.772], [9.858, 1.129, 12.604], [3.245, 2.171, 11.716], [0.422, 7.996, 5.092], [2.152, 0.742, 9.787], [6.626, 6.39, 10.695], [5.327, 6.36, 9.73], [3.931, 3.467, 7.003], [6.352, 2.299, 7.102], [4.395, 0.877, 6.191], [0.125, 0.099, 5.035], [2.744, 9.601, 5.242], [1.797, 9.159, 14.218], [1.898, 1.842, 10.945], [9.46, 7.758, 5.822], [0.762, 8.843, 11.735], [7.792, 2.586, 6.449], [8.871, 6.288, 5.602], [6.985, 4.179, 12.611], [8.915, 2.438, 12.474], [8.848, 7.861, 11.11], [8.246, 1.367, 5.459], [5.405, 10.044, 11.684], [8.867, 2.793, 7.66], [9.498, 5.003, 12.16], [2.251, 5.004, 8.533], [7.91, 5.144, 7.983], [2.018, 6.129, 17.963], [3.472, 9.816, 8.014], [10.305, 9.428, 9.502], [1.783, 2.686, 18.315], [0.047, 7.202, 13.615], [1.482, 9.377, 23.962], [9.118, 5.822, 17.17], [0.218, 4.166, 18.226], [8.794, 8.223, 18.084], [3.247, 5.892, 20.419], [6.725, 5.879, 23.965], [3.996, 2.56, 17.945], [5.857, 0.236, 19.183], [1.797, 7.627, 22.146], [9.54, 9.382, 23.913], [9.536, 5.886, 23.92], [0.794, 4.704, 14.214], [0.301, 2.165, 19.638], [5.577, 0.629, 23.534], [4.327, 4.136, 21.952], [8.169, 5.882, 22.443], [6.198, 7.734, 18.826], [4.501, 7.364, 19.802], [4.327, 0.629, 21.948], [7.053, 4.131, 22.15], [7.182, 5.934, 17.973], [7.052, 0.63, 22.149], [8.23, 9.768, 15.669], [4.283, 5.889, 23.911], [8.728, 5.92, 20.135], [4.187, 3.759, 14.896], [5.581, 4.131, 23.537], [4.106, 0.858, 19.762], [7.051, 7.631, 22.152], [4.226, 4.124, 19.769], [1.8, 0.629, 22.145], [9.579, 0.631, 21.959], [9.539, 2.38, 23.914], [6.726, 9.381, 23.965], [1.798, 4.133, 22.14], [2.915, 9.378, 22.429], [4.284, 9.382, 23.902], [9.63, 0.517, 19.86], [1.968, 9.157, 18.384], [0.334, 0.629, 23.54], [9.578, 4.133, 21.96], [5.577, 7.63, 23.538], [1.544, 5.939, 16.4], [0.335, 4.13, 23.541], [3.269, 0.866, 15.212], [0.332, 7.628, 23.544], [0.485, 9.449, 19.684], [1.481, 5.876, 23.964], [8.484, 9.341, 20.403], [1.482, 2.383, 23.957], [8.988, 5.612, 14.723], [2.911, 2.503, 20.313], [6.96, 2.076, 18.761], [2.918, 5.88, 22.432], [8.167, 9.381, 22.442], [4.284, 2.381, 23.902], [9.436, 3.956, 19.751], [6.726, 2.38, 23.961], [6.381, 1.513, 16.899], [1.128, 2.486, 16.439], [8.169, 2.38, 22.44], [9.661, 7.75, 19.795], [2.916, 2.382, 22.427], [5.507, 2.557, 20.067], [8.437, 0.7, 18.307], [9.58, 7.628, 21.959], [2.667, 4.663, 18.367], [10.169, 4.309, 16.209], [4.591, 2.113, 15.994], [4.326, 7.629, 21.95], [6.663, 9.478, 17.439], [6.217, 4.915, 16.629], [5.087, 2.801, 12.637], [6.036, 1.867, 14.471], [9.416, 7.856, 15.987], [5.588, 5.49, 19.384], [3.696, 4.952, 12.549], [2.495, 7.134, 12.776], [3.465, 9.276, 20.071], [9.19, 10.414, 11.756], [7.816, 3.932, 18.58], [7.938, 1.32, 15.259], [4.303, 6.872, 14.86], [6.334, 5.812, 14.646], [2.835, 5.37, 14.639], [8.366, 2.258, 20.372], [4.605, 9.461, 16.659], [5.99, 1.052, 11.709], [3.911, 9.051, 14.791], [1.222, 0.582, 15.388], [8.854, 3.007, 15.852], [2.444, 0.598, 18.466]]}, "structure_after_r2SCAN": {"cell_angstrom": [10.5, 10.5, 29.0], "elements": "O O O O Si Si O Si Si Si Si O O Si O O O O Si O O O Si O O O Si Si O Si Si Si Si O O O O Si O O O Si O Si O O O O Si O O O O O O Si Si O Si O O O O O Si O O O O Si O O Hf O O O O O O O O O O O O O O Hf O Hf O Hf O O Hf O O O O O Hf Hf O Hf O O O O O Hf O Hf Hf Hf O Hf O Hf O Hf O O O O O O Hf Hf Hf O Hf O O O Hf Hf Hf O O O O Hf Hf O Th O Th O Th O O O O O O In O Th In O O O In In O O", "tags": "1110011010111111010010010010010001010111011110111000001101001110101001011121111211222112221122121211212122222221122212121212111222121121211211121111111111111111111111", "positions_angstrom": [[1.282, 3.061, 10.162], [0.895, 9.213, 16.739], [3.224, 7.088, 18.107], [1.158, 9.436, 7.112], [10.282, 9.322, 7.918], [7.342, 7.507, 11.548], [4.361, 9.929, 10.431], [3.871, 9.848, 6.426], [10.155, 5.406, 13.508], [7.702, 5.45, 6.378], [3.643, 0.264, 9.285], [4.058, 6.743, 10.608], [1.658, 5.52, 10.934], [1.313, 8.008, 13.04], [4.767, 9.483, 13.031], [7.272, 7.108, 13.104], [6.388, 6.367, 6.178], [0.83, 1.287, 12.027], [8.786, 3.986, 8.771], [4.925, 8.612, 6.256], [10.211, 4.718, 9.081], [4.45, 1.598, 8.748], [5.206, 7.167, 6.939], [6.572, 8.867, 11.201], [5.641, 7.363, 8.504], [8.546, 9.056, 5.338], [3.067, 5.98, 11.623], [4.771, 2.083, 7.234], [7.656, 3.997, 5.643], [1.199, 4.58, 9.677], [1.164, 9.407, 5.5], [3.706, 4.853, 7.834], [9.131, 0.048, 5.741], [4.883, 4.913, 9.005], [3.899, 6.18, 6.899], [8.17, 3.567, 10.214], [9.299, 10.493, 7.371], [8.377, 3.718, 11.826], [9.981, 0.682, 14.176], [7.207, 7.102, 16.194], [9.624, 7.906, 7.458], [9.872, 9.017, 10.985], [0.89, 6.777, 18.74], [9.859, 1.015, 12.584], [3.247, 2.099, 11.699], [0.422, 7.996, 5.092], [2.162, 0.683, 9.785], [6.664, 6.295, 10.657], [5.357, 6.327, 9.709], [3.931, 3.467, 7.003], [6.352, 2.299, 7.102], [4.395, 0.877, 6.191], [0.125, 0.099, 5.035], [2.744, 9.601, 5.242], [1.787, 9.002, 14.208], [1.894, 1.787, 10.927], [9.46, 7.758, 5.822], [0.787, 8.699, 11.716], [7.792, 2.586, 6.449], [8.871, 6.288, 5.602], [7.005, 4.078, 12.608], [8.891, 2.3, 12.438], [8.887, 7.745, 11.062], [8.246, 1.367, 5.459], [5.434, 9.93, 11.653], [8.867, 2.793, 7.66], [9.538, 4.845, 12.129], [2.251, 5.004, 8.533], [7.91, 5.144, 7.983], [2.042, 5.902, 17.93], [3.472, 9.816, 8.014], [10.325, 9.4, 9.504], [1.803, 2.447, 18.293], [0.106, 7.009, 13.583], [1.516, 9.122, 23.936], [9.158, 5.599, 17.144], [0.237, 3.926, 18.201], [8.826, 7.989, 18.061], [3.273, 5.641, 20.391], [6.759, 5.624, 23.938], [4.016, 2.334, 17.912], [5.885, -0.007, 19.152], [1.831, 7.372, 22.119], [9.574, 9.127, 23.886], [9.57, 5.632, 23.893], [0.853, 4.499, 14.162], [0.32, 1.916, 19.606], [5.611, 0.375, 23.507], [4.361, 3.882, 21.926], [8.203, 5.628, 22.417], [6.22, 7.478, 18.784], [4.532, 7.104, 19.766], [4.361, 0.375, 21.921], [7.086, 3.877, 22.123], [7.206, 5.682, 17.917], [7.086, 0.376, 22.122], [8.296, 9.552, 15.68], [4.317, 5.634, 23.884], [8.764, 5.672, 20.122], [4.184, 3.54, 14.856], [5.615, 3.876, 23.51], [4.14, 0.616, 19.732], [7.085, 7.376, 22.125], [4.243, 3.877, 19.732], [1.834, 0.375, 22.119], [9.613, 0.376, 21.932], [9.573, 2.126, 23.888], [6.76, 9.126, 23.939], [1.831, 3.878, 22.113], [2.949, 9.124, 22.403], [4.318, 9.127, 23.876], [9.657, 0.272, 19.835], [2.002, 8.92, 18.377], [0.368, 0.374, 23.514], [9.612, 3.878, 21.934], [5.61, 7.375, 23.511], [1.56, 5.738, 16.368], [0.369, 3.875, 23.514], [3.294, 0.661, 15.19], [0.366, 7.373, 23.517], [0.509, 9.206, 19.668], [1.515, 5.621, 23.937], [8.505, 9.095, 20.38], [1.516, 2.128, 23.93], [9.052, 5.402, 14.693], [2.93, 2.259, 20.282], [6.99, 1.825, 18.741], [2.951, 5.626, 22.405], [8.201, 9.126, 22.415], [4.318, 2.127, 23.875], [9.451, 3.713, 19.713], [6.76, 2.126, 23.934], [6.417, 1.279, 16.878], [1.156, 2.265, 16.412], [8.203, 2.126, 22.413], [9.681, 7.513, 19.766], [2.95, 2.127, 22.401], [5.522, 2.306, 20.031], [8.466, 0.455, 18.287], [9.613, 7.373, 21.933], [2.68, 4.434, 18.33], [10.204, 4.083, 16.176], [4.625, 1.902, 15.962], [4.36, 7.374, 21.923], [6.708, 9.234, 17.413], [6.256, 4.693, 16.553], [5.113, 2.656, 12.634], [6.068, 1.676, 14.456], [9.504, 7.635, 15.988], [5.6, 5.234, 19.329], [3.803, 4.862, 12.527], [2.561, 7.031, 12.772], [3.485, 9.019, 20.052], [9.211, 10.275, 11.768], [7.841, 3.691, 18.551], [7.968, 1.1, 15.236], [4.31, 6.706, 14.852], [6.361, 5.706, 14.593], [2.875, 5.18, 14.619], [8.387, 2.007, 20.346], [4.666, 9.245, 16.617], [6.031, 0.932, 11.703], [3.932, 8.889, 14.751], [1.237, 0.38, 15.369], [8.896, 2.785, 15.843], [2.472, 0.36, 18.443]]}, "run_times": ["melt and quench of 2 cells with the learned potential PET-MAD, 64 runs (166 atoms): 2,127 to 7,478 s each on 4 vCPUs (AMD EPYC, Intel Xeon).", "r²SCAN relaxation, 128 runs (166 atoms): 109 to 1,569 s each on 16 vCPUs (AMD EPYC, Intel Xeon).", "HSE06 single point, 4 runs (166 atoms): 486 to 1,029 s each on 16 vCPUs (AMD EPYC, Intel Xeon)."]}